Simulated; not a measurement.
{"formula": "Cs2Li2PbBr6", "space_group": "C2/m", "property": "Bader charges", "method": {"name": "r²SCAN+rVV10, with Bader's analysis of the density", "program": "our DFT code", "known_error": "In our tests on over 100 crystals, our DFT code's and VASP's mean charges of an element differed by 0.01 e in the median, and by about 0.3 e at most, in perchlorates, where our DFT code's match a calculation with all the electrons."}, "notes": ["A Bader charge is not an oxidation state: in a salt it's usually smaller, and in an alloy it also counts how the atoms share the space.", "Our own script averages the atoms' charges, and gives any maximum of the density on a bond between two like atoms of a non-metal or metalloid to those atoms.", "The values leave out spin–orbit coupling.", "The remaining notes are on the crystal's structure and ground state.", "Without spin–orbit coupling, the gap in r²SCAN+rVV10 of a halide of Tl or Pb is typically about 10% too narrow.", "With spin–orbit coupling a gap in r²SCAN+rVV10 is usually too narrow, so it needn't be nearer the real one than the gap without."], "values": {"mean_charges_e": {"Cs": 0.86, "Li": 0.89, "Pb": 1.22, "Br": -0.79}, "mean_basin_volumes_Å3": {"Cs": 41.5, "Li": 4.1, "Pb": 25.1, "Br": 45.9}}, "structure": {"cell": {"a": 13.736, "b": 7.898, "c": 8.208, "beta": 116.56}, "sites": [["Cs", "4i", 0.2184, 0, 0.6893], ["Li", "4i", 0.4359, 0, 0.2585], ["Pb", "2a", 0, 0, 0], ["Br", "4i", 0.2435, 0, 0.1508], ["Br", "8j", 0.0434, 0.251, 0.2996]], "relaxed_in": "r²SCAN+rVV10", "starting_structure": "a calculated one from the Alexandria database"}, "ground_state": {"method": "r²SCAN+rVV10", "program": "our DFT code", "energy_above_hull_meV_per_atom": 65, "magnetic_order": "none"}, "run_times": {"this_property": ["Our DFT code, r²SCAN+rVV10 single point with Bader charges (11 atoms, 120 k-points): 32 s on 16 vCPUs (Intel Xeon)."]}}